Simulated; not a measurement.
{"formula": "Ca3SiO5", "space_group": "R3m", "property": "point defect", "of": {"defect": "Fe on Ca's site", "site": ["Ca", "9b", 0.1505, 0.8495, 0]}, "method": {"name": "r²SCAN supercell at one k-point, searched from several starting structures in PBEsol, corrected for its size, and set against HSE06's band edges", "program": "VASP 6.6.1, with our DFT code for the band edges and the permittivity, and pydefect 0.10.1 for the correction", "known_error": "Twenty-nine levels of Ti to Cu, nearly all in tetrahedral semiconductors, were 0.2 eV from measured ones on average, but both in gaps of over 3.5 eV were 0.8 too high; formation energies were 0.5 eV off for Schottky and Frenkel pairs, nearly all in halides, and a like calculation of neutral oxygen vacancies was 0.8 eV off."}, "notes": ["An electron that might trap itself beside it wasn't sought. Places off the site weren't searched at a charge of 0, and so small an ion may lie lower at one. Only the nearest neighbours are listed, so longer bonds may be left out.", "The remaining notes are on the crystal's structure and ground state.", "The gap in r²SCAN is typically 20 to 30% too narrow, by our tests."], "caution": "Some of these results are doubtful; see the notes after them.", "values": {"stable_charges": null, "transition_levels": null, "formation_energy_with_fermi_level_at_valence_band_top_eV": null, "formation_energy_with_fermi_level_in_mid_gap_eV": null}, "structure": {"cell": {"a": 7.118, "c": 25.142}, "sites": [["Ca", "9b", 0.1505, 0.8495, 0], ["Ca", "9b", 0.1663, 0.8337, 0.7769], ["Ca", "9b", 0.1828, 0.8172, 0.5547], ["Si", "3a", 0, 0, 0.2239], ["Si", "3a", 0, 0, 0.4379], ["Si", "3a", 0, 0, 0.6587], ["O", "3a", 0, 0, 0.059], ["O", "3a", 0, 0, 0.1595], ["O", "3a", 0, 0, 0.3721], ["O", "3a", 0, 0, 0.5928], ["O", "3a", 0, 0, 0.8294], ["O", "3a", 0, 0, 0.945], ["O", "9b", 0.1239, 0.8761, 0.6815], ["O", "9b", 0.125, 0.875, 0.4599], ["O", "9b", 0.208, 0.792, 0.9109]], "relaxed_in": "r²SCAN", "starting_structure": "a calculated one from the Materials Project"}, "ground_state": {"method": "r²SCAN", "program": "our DFT code", "energy_above_hull_meV_per_atom": 52, "magnetic_order": "none"}, "notes_on_the_results": {"notes": ["Charges from +2 to −2 were calculated, in a supercell of 108 atoms whose images lie 11.7 Å apart. There, at one mean-value k-point, away from Γ, VASP relaxed 29 defect structures with PBEsol, and then, with r²SCAN, the best at each charge that the defect held. A relaxation stops, often at its first step in the second functional, once it is predicted to gain under 4 meV more in the first or 8 meV in the second, and that gain is counted. One that runs out of steps may have up to 50 meV left. The size correction (after Kumagai and Oba) uses a static permittivity of 8.9 to 10.8 by axis. Of three sites it is on the one that is lowest at a charge of 0, by 0.42 and 1.27 eV in PBEsol. Its other charges were started only there, and on another site its levels may differ.", "The band edges are HSE06's, by our DFT code, 4.8 eV apart. Aligned by the mean electrostatic potential, HSE06's valence-band top lies 0.74 eV below r²SCAN's, and its conduction-band bottom 0.28 eV above r²SCAN's, whose gap is 3.80 eV with the supercell's settings. Unless it is said below, a deep level stays put while those edges move, so its depth changes by that edge's shift.", "The defect's levels aren't settled, since the perfect crystal itself gains by the distortion that the defect sets off.", "What follows is what came out all the same, and none of it is settled. Started from the distortion around one of the defect's states, the perfect supercell falls by 0.13 eV in PBEsol, and each state's energy may hold a gain of that kind. As the Fermi level rises through the gap, the defect's charge goes from +2 to +1, then 0, then −1. (+2/+1) lies 0.34 eV above the valence-band top and 4.48 eV below the conduction-band bottom. (+1/0) lies 2.39 eV above the valence-band top and 2.43 eV below the conduction-band bottom. (0/−1) lies 4.43 eV above the valence-band top and 0.39 eV below the conduction-band bottom.", "At a charge of 0, with four unpaired electrons and 93% of the atoms' spin on one Fe, it has 5 O at 2.01 to 2.23 Å, where Ca had 6 O at 2.31 to 2.46 Å (of which 1 O is now 2.98 Å away), and lies 0.4 Å off the site. At a charge of −1, with three unpaired electrons and 94% of the atoms' spin on one Fe, it has 5 O at 2.14 to 2.36 Å, where Ca had 6 O at 2.31 to 2.46 Å (of which 1 O is now 2.98 Å away), and lies 0.3 Å off the site. At a charge of +1, with five unpaired electrons and 84% of the atoms' spin on one Fe, it has 5 O at 1.88 to 2.12 Å, where Ca had 6 O at 2.31 to 2.46 Å (of which 1 O is now 2.99 Å away), and lies 0.4 Å off the site. At a charge of +2, with four unpaired electrons and 88% of the atoms' spin on one Fe, it has 6 O at 1.77 to 2.42 Å, where Ca had 6 O at 2.31 to 2.46 Å, and lies 0.3 Å off the site.", "Formation energy, not settled: 1.02 eV with the Fermi level in mid-gap (−1.71 eV at the valence-band top and 0.63 eV at the conduction-band bottom), under the conditions of growth that favour the defect most, with chemical potentials, counted from the elements at 0 K, of 0.00 eV for Fe and −3.46 eV for Ca, in equilibrium with elemental Fe, solid Ca₂SiO₄ from the Materials Project and solid Ca₂Fe₂O₅ from the Materials Project. Where the energy is below zero, the defect would form until it had moved the Fermi level. These energies put the crystal 52 meV per atom above its competing phases of other formulas, so it is taken as level with them, which narrows the chemical potentials' range or fixes them.", "At a charge of +1 the defect can capture an electron from the conduction-band bottom, which frees 2.43 eV. Its luminescence isn't settled, since its levels aren't, so these numbers are only for information. The atoms then move, by 1.9 amu^½ Å in mass-weighted distance, and give 1.14 eV to phonons, so the emission peaks at 1.29 eV. Of that relaxation, 0.39 eV is the correction for the cell's size, mostly for the ions' polarisation beyond it. The motion and its forces are only those within the cell. By the forces that set off that motion, the phonons' mean energy is 71 meV, and so the Huang–Rhys factor is 16. That makes the band 0.67 eV wide at half its height in the cold, and 0.71 eV at 300 K. The two states' parabolas cross 0.37 eV up, which is the classical barrier to capture without light. Any error in HSE06's gap passes into these energies.", "At a charge of +2 and −2 at least one starting structure didn't settle, or rearranged the whole cell, and is left out. Where Fe has a partly filled d or f shell, its levels are less sure, since r²SCAN misplaces such a shell.", "The remaining notes are on the crystal's structure and ground state.", "Another structure of this formula, one from the Materials Project in space group P-1, lies 36 meV per atom below the crystal."]}, "run_times": {"this_property": ["Our DFT code, r²SCAN single point (27 atoms, 25 k-points): 12 s on 4 vCPUs (AMD EPYC).", "Our DFT code, HSE06 single point (27 atoms, 16 k-points): 40 s on 16 vCPUs (AMD EPYC).", "Our DFT code, r²SCAN single point with band energies (27 atoms, 4×4×4 k-mesh, bands at 4 k-points): 22 s on 4 vCPUs (AMD EPYC).", "Our DFT code, r²SCAN DFPT Γ-point phonons, permittivity and Born charges with their ground state (27 atoms, 25 k-points, further k-points of its own for the field's response): 68 s on 16 vCPUs (AMD EPYC).", "pydefect, finite-size charge corrections, 26 runs: 2 to 4 s each on 4 vCPUs, summing to 66 s.", "Its runs, timed or not, include those on the perfect crystal, and any on an element, but not those behind its hull of competing phases."]}}